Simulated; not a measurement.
{"formula": "Sr2OsH6", "space_group": "Fm-3m", "property": "relaxed structure and formation energy", "method": {"name": "r²SCAN", "program": "dft", "known_error": "On compounds other than oxides and halides in our tests, it missed measured formation enthalpies by 0.06 eV per atom and volumes by 1.6% on average. Its competing phases and elements may have used one too. Put on one zero, their energies agreed within 0.13 meV per atom in nine of ten, but about one magnetic run in fifty ended in another state."}, "notes": ["A learned potential took the relaxation's first steps, and DFT finished it. No distortion of lower symmetry was looked for, except any that an order of spins or orbitals brings, so the crystal may be unstable against one.", "The values with spin–orbit coupling rest on a further run, with no atom moved. All the others leave it out.", "The hull is built from a list of measured and predicted phases of these elements, in the same method. Most of those were relaxed by a learned potential and then loosely by DFT, which in a few left the potential's cell as it was.", "In our tests the cohesive energies of 22 transition metals missed by 0.4 eV per atom on average, and a compound carries its elements' errors in proportion.", "The formation energy leaves out zero-point energy, which matters with so much hydrogen.", "The formation energy is relative to fcc Sr (ferromagnetic in r²SCAN, unlike the real metal; the moments lower that metal by about 8 meV per Sr atom), hcp Os and H₂ molecules.", "Our list of phases has no other structure of this formula, so none was compared.", "The gap in r²SCAN is typically 20 to 30% too narrow, by our tests.", "With spin–orbit coupling a gap in r²SCAN is usually too narrow, so it needn't be nearer the real one than the gap without."], "structure": {"cell": {"a": 7.617}, "sites": [["Sr", "8c", 0.25, 0.25, 0.25], ["Os", "4a", 0, 0, 0], ["H", "24e", 0.2263, 0, 0]], "relaxed_in": "r²SCAN", "before_relaxation": {"source": "a calculated one from the Materials Project", "space_group": "Fm-3m", "cell": {"a": 7.625}, "sites": [["Sr", "8c", 0.25, 0.25, 0.25], ["Os", "4a", 0, 0, 0], ["H", "24e", 0.2262, 0, 0]]}}, "values": {"formation_energy_eV_per_atom": -0.688, "energy_above_hull_meV_per_atom": 0, "cohesive_energy_eV_per_atom": 3.55, "band_gap_eV": 2.78, "gap_is_direct": false, "least_direct_gap_eV": 2.85, "density_g_per_cm3": 5.58, "volume_Å3_per_atom": 12.27, "magnetic_order": "none", "formation_energy_with_spin_orbit_eV_per_atom": -0.684, "band_gap_with_spin_orbit_eV": 2.53, "least_direct_gap_with_spin_orbit_eV": 2.67, "dimensions_of_bonding": 3, "is_polar": false, "nearest_neighbours_Å": {"Os–H": 1.72, "Sr–H": 2.7}, "neighbours": {"Sr": "12 H at 2.70 Å [SrH₁₂ cuboctahedron]", "Os": "6 H at 1.72 Å [OsH₆ octahedron]", "H": "1 Os at 1.72 Å and 4 Sr at 2.70 Å"}, "shortest_distances_of_other_pairs_Å": {"Sr–Os": 3.3, "Sr–Sr": 3.81}, "lowest_mixture_of_other_formulas": [{"formula": "SrH2", "space_group": "Pnma", "share_of_atoms": 0.556, "formation_energy_eV_per_atom": -0.661, "structure_is_from": "the Materials Project"}, {"formula": "SrOsH8", "space_group": "Ccce", "share_of_atoms": 0.37, "formation_energy_eV_per_atom": -0.35, "structure_is_from": "our own calculations"}, {"formula": "Os", "share_of_atoms": 0.074}], "energy_above_that_mixture_meV_per_atom": -191}, "notes_on_the_results": {"notes": ["Through its 12 H, Sr shares faces with 6 Sr and 4 Os, and corners with 12 Sr. Through its 6 H, Os shares faces with 8 Sr.", "The relaxed crystal is itself among the listed phases, one from the Materials Project, and the Materials Project or the COD lists a sample in its space group.", "No moments survive from a start with parallel spins.", "The band gap is indirect, from Γ to X. The least direct gap lies at X."]}, "run_times": {"relaxation_and_ground_state": ["r²SCAN single point, 3 runs (9 atoms): from 5 s (5×5×5 k-mesh, spin-polarised) to 5 s (4×4×4 k-mesh) on 4 vCPUs (AMD EPYC), summing to 15 s.", "r²SCAN relaxation (9 atoms, 5×5×5 k-mesh, 5 steps): 7 s on 4 vCPUs (AMD EPYC).", "r²SCAN single point with band energies, 2 runs (9 atoms, 5×5×5 k-mesh): 4 s (bands at 5 k-points) and 6 s (bands at 30 k-points) on 4 vCPUs (AMD EPYC).", "r²SCAN+SOC single point with band energies (9 atoms, 4×4×4 k-mesh, bands at 9 k-points): 8 s on 4 vCPUs (AMD EPYC).", "r²SCAN+SOC single point with band energies (9 atoms, 4×4×4 k-mesh, with a search for the band edges over many further k-points): 5 s on 16 vCPUs (AMD EPYC).", "Together these used 4.0 vCPU-minutes."]}}